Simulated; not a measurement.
{"series": "Guests in place of Co at the Σ3 (112)[1-10] symmetric tilt boundary of CoAl (CsCl type)", "what_changes": "the guest", "about": "These values are gathered from the members' own records, and the series may have further members that aren't given here. A pair of members is compared in the methods that have both. The methods disagree on it if two put it in opposite orders, each by more than any stated margin, and it's otherwise too close to tell if one is within that margin. Signs are counted likewise. A percentage is null where the mean size is within the margin. Agreement between methods doesn't show that they're right.", "quantities": [{"quantity": "segregation energy, in eV: the guest's lowest form at the boundary less its lowest in the bulk, so negative where it's bound", "methods_and_checks": [{"for": ["Al in place of Co", "Si in place of Co", "P in place of Co", "S in place of Co", "Ti in place of Co", "Mn in place of Co", "Cu in place of Co", "W in place of Co"], "about": "A guest is kept to its named sort of site, in the bulk too, though it may prefer another. In our tests on 6 cases in conducting compounds, twice the area moved the lowest segregation energy by 0.03 eV on average (3% of the mean size, and at most 0.05 eV), and the change in the work of separation by 0.02 eV on average (2% of the mean size, and at most 0.03 eV). Harder searches on other potentials found a form over 0.05 eV lower, in the bulk or at the boundary, in 1 of 20 random cases, and on the faces in 1 of 20. The wider cells were of NiAl, RuAl and TiN, the searches were in those, ZrN and TaN, and neither had a silicide or an antisite. Too few measurements could be compared to pass or fail our segregation energies in conducting compounds. Against the only one, a loosely measured free energy in NiAl, r²SCAN bound the guest too strongly, by 438% of the measured size."}, {"for": ["Cl in place of Co"], "about": "A guest is kept to its named sort of site, in the bulk too, though it may prefer another. In our tests on 6 cases in conducting compounds, twice the area moved the lowest segregation energy by 0.03 eV on average (3% of the mean size, and at most 0.05 eV), and the change in the work of separation by 0.02 eV on average (2% of the mean size, and at most 0.03 eV). Harder searches on other potentials found a form over 0.05 eV lower, in the bulk or at the boundary, in 1 of 20 random cases, and on the faces in 1 of 20. The wider cells were of NiAl, RuAl and TiN, the searches were in those, ZrN and TaN, and neither had a silicide or an antisite. Too few measurements could be compared to pass or fail our segregation energies in conducting compounds. Against the only one, a loosely measured free energy in NiAl, r²SCAN bound the guest too strongly, by 438% of the measured size."}], "members": [{"member": "Al in place of Co"}, {"member": "Si in place of Co"}, {"member": "P in place of Co"}, {"member": "S in place of Co"}, {"member": "Cl in place of Co"}, {"member": "Ti in place of Co"}, {"member": "Mn in place of Co"}, {"member": "Cu in place of Co"}, {"member": "W in place of Co"}]}, {"quantity": "change in the ideal work of separation, in eV for each guest, when the boundary is parted into two free faces, with the guest in its lowest form on or just under either face", "methods_and_checks": ["A guest is kept to its named sort of site, in the bulk too, though it may prefer another. In our tests on 6 cases in conducting compounds, twice the area moved the lowest segregation energy by 0.03 eV on average (3% of the mean size, and at most 0.05 eV), and the change in the work of separation by 0.02 eV on average (2% of the mean size, and at most 0.03 eV). Harder searches on other potentials found a form over 0.05 eV lower, in the bulk or at the boundary, in 1 of 20 random cases, and on the faces in 1 of 20. The wider cells were of NiAl, RuAl and TiN, the searches were in those, ZrN and TaN, and neither had a silicide or an antisite. Too few measurements could be compared to pass or fail our changes to cohesion in conducting compounds. r²SCAN had the right sign for 0 of 2 guests that mechanical tests find to strengthen NiAl's boundaries, or for 2 of 2 with the guest left where the cut finds it. No other compound was checked."], "members": [{"member": "Al in place of Co"}, {"member": "Si in place of Co"}, {"member": "P in place of Co"}, {"member": "S in place of Co"}, {"member": "Cl in place of Co"}, {"member": "Ti in place of Co"}, {"member": "Mn in place of Co"}, {"member": "Cu in place of Co"}, {"member": "W in place of Co"}]}]}